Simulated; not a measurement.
{"formula": "FeWO4", "space_group": "Cmmm", "property": "band gap", "method": {"name": "HSE06, without phonons or spin–orbit coupling", "program": "dft", "known_error": "In our tests on 44 magnetic insulators of 3d metals, HSE06 missed the measured gap, mostly an edge of absorption, by 0.7 eV on average, and was usually too wide."}, "notes": ["Whether the gap is direct is judged in the zone of the magnetic cell, which is twice as large as the crystal's primitive cell and folds its bands.", "Spin–orbit coupling, which is left out, may change this gap.", "An atomic sphere holds only a third to three quarters of a 4d or 5d ion's spin.", "The remaining notes are on the crystal's structure and ground state.", "The gap in r²SCAN+U may be too narrow, but a U on Mo or W can also open a gap in a crystal that is really a metal.", "The magnetic orders were compared without spin–orbit coupling, which is strong on W, and can change which is lowest.", "r²SCAN+U can choose the wrong magnetic order, or give one to a crystal that really has none."], "caution": "Some of these results are doubtful; see the notes after them.", "structure": {"cell": {"a": 6.437, "b": 6.542, "c": 3.121}, "sites": [["Fe", "2a", 0, 0, 0], ["W", "2c", 0.5, 0, 0.5], ["O", "4h", 0.2042, 0, 0.5], ["O", "4i", 0, 0.3063, 0]], "relaxed_in": "r²SCAN+U (U = 2.5 eV on Fe and 3 eV on W)", "starting_structure": "a calculated one from the Alexandria database"}, "values": {"band_gap_eV": 0.74, "gap_type": "indirect", "least_direct_gap_eV": 1.01, "band_gap_with_spin_orbit_eV": null, "sizes_of_the_largest_moments_within_atomic_spheres_μB": {"Fe": 4.04, "W": 0.43, "O": 0.13}}, "measured": ["Measured on FeWO4 (P2/c): ordered moment 4.75 μB (for Fe, 30 K, neutron powder diffraction)."], "ground_state": {"method": "r²SCAN+U", "program": "dft", "energy_above_hull_meV_per_atom": 79, "band_gap_eV": 0.97, "band_gap_with_spin_orbit_eV": 0.97, "magnetic_order": "antiferromagnetic"}, "notes_on_the_results": {"notes": ["HSE06 can hold up moments and open a false gap in a compound of a 4d or 5d metal that is really a metal, as many ruthenates and molybdates are.", "HSE06 with spin–orbit coupling isn't set up here for magnets. The change that the coupling makes in r²SCAN+U would leave a gap of 0.75 eV, but what it does to this partly filled shell there needn't hold in HSE06.", "The remaining notes are on the crystal's structure and ground state.", "The crystal lies 79 meV per atom above another structure of this formula, a measured one (COD 9008124) in space group P2/c.", "A U works against bonds between atoms of Mo or W, and favours moments in their place. In this crystal, atoms of Mo or W have moments, and their polyhedra share edges or faces. Not all such neighbours really bond. But if these do, their moments, their couplings and the gap may be false, and a form with shorter bonds may be more stable. An oxide may also seem much more stable than it is: of 36 with such moments, the U lowered the energy above the hull in 28, and by over 100 meV per atom in 11."]}, "run_times": {"this_property": ["HSE06 single point with band energies, 2 runs (12 atoms, 72 k-points, bands at 6 k-points, spin-polarised): 30 to 32 s each on 16 vCPUs (AMD EPYC).", "PBEsol+U single point, 2 runs (12 atoms, 45 k-points, spin-polarised): 7 to 8 s each on 4 vCPUs (AMD EPYC).", "PBEsol+U search for the lowest filling of the orbitals (12 atoms, 45 k-points, spin-polarised, light settings): 54 s on 4 vCPUs (AMD EPYC).", "Together these used 21 vCPU-minutes."]}}